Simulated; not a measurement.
{"formula": "IrPd2Pt", "space_group": "P4mm", "property": "magnetic ground state among collinear orders", "method": {"name": "r²SCAN", "program": "dft", "known_error": "On metals with no moment on V to Ni or in an f shell in our tests, it told rightly whether a magnet has a net moment or is an antiferromagnet in 4 of 7, gave moments to 7 of 18 that have no magnetic order, and made weak magnets' moments several times too large. Its competing phases and elements may have used any of our builds. Put on one zero, their energies agreed within 0.13 meV per atom in nine of ten, but about one magnetic run in fifty ended in another state."}, "notes": ["The moments are spins alone, and a site's is that within a sphere whose radius is about 0.4 of its atom's shortest bond.", "A label such as Pd1 counts that element's sites, in the structure's order.", "The values with spin–orbit coupling rest on a further run, with no atom moved and the spins started along c. All the others leave it out.", "The polarisation is averaged over about 0.1 eV.", "The magnetic orders were compared without spin–orbit coupling, which is strong on Ir, and can change which is lowest."], "caution": "Some of these results are doubtful; see the notes after them.", "values": {"magnetic_order": "ferromagnetic", "kind_of_order_is_decided_in_this_method": false, "net_moment_μB_per_formula_unit": 0.84, "magnetisation_T": 0.17, "site_moments_μB": {"Ir": 0.38, "Pd1": 0.17, "Pd2": 0.14, "Pt": 0.16}, "spin_polarisation_at_fermi_level_percent": 11, "with_spin_orbit": {"sizes_of_spin_moments_μB": {"Ir": 0.09, "Pd": 0.05, "Pt": 0.04}, "net_spin_moment_μB_per_formula_unit": 0.22}, "without_it_on_the_same_k_points": {"sizes_of_spin_moments_μB": {"Ir": 0.43, "Pd": 0.17, "Pt": 0.17}, "net_spin_moment_μB_per_formula_unit": 0.93}, "list_of_orders": [{"order": "parallel spins (0.1 μB on Ir, 0.1 μB on Pd and no moment on Pt)", "energy_meV_per_magnetic_atom": 0}, {"order": "no moments", "energy_meV_per_magnetic_atom": 0.5}, {"order": "parallel spins (0.1 μB on Ir, no moment on Pd and no moment on Pt)", "energy_meV_per_magnetic_atom": 0.6}]}, "structure": {"cell": {"a": 2.764, "c": 7.763}, "sites": [["Ir", "1a", 0, 0, 0], ["Pd", "1a", 0, 0, 0.5004], ["Pd", "1b", 0.5, 0.5, 0.7567], ["Pt", "1b", 0.5, 0.5, 0.2428]], "relaxed_in": "r²SCAN", "starting_structure": "a calculated one from the Alexandria database"}, "ground_state": {"method": "r²SCAN", "program": "dft", "energy_above_hull_meV_per_atom": 88}, "notes_on_the_results": {"notes": ["By their coarse meshes of k-points, the list's energies can be several meV off.", "The magnetic order is undecided, since the lowest states are too close to rank with confidence. One of them has no moments, and the values are for another. DFT often gives a metal weak moments that the real one lacks, so this one's may not be real.", "This is the lowest state found from 32 collinear starts. The list's distances and energies, per Ir, are from rougher runs with fewer k-points, on the structure relaxed from parallel spins. With the two compared states relaxed and with the full k-points, the best other state lies 2.8 meV per Ir higher."]}}